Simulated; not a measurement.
{"formula": "Ca6HfS8", "space_group": "Fm-3m", "property": "elastic stiffness", "method": {"name": "r²SCAN, from the stresses under strains of about 1% with the atoms relaxed, at 0 K", "program": "dft", "known_error": "In our tests of r²SCAN on semiconductors and insulators without moments, the bulk modulus was typically 6% from the measured one (167 crystals), and the shear modulus 4%, mostly too high (57)."}, "notes": ["The constants are the independent ones, in Voigt's notation.", "The first three moduli are a polycrystal's, as Hill's means of Reuss's and Voigt's bounds, and they give the sound speeds and the Debye temperature. The hydrostatic bulk modulus is a single crystal's, in the limit of zero pressure. The minimum conductivity is Cahill's estimate of what vibrations alone would carry in the same solid fully disordered, at high temperature, and isn't the crystal's.", "An elastically stable crystal can still have unstable vibrations.", "The values leave out spin–orbit coupling.", "The remaining notes are on the crystal's structure and ground state.", "The gap in r²SCAN is typically 20 to 30% too narrow, by our tests."], "values": {"bulk_modulus_GPa": 55.1, "shear_modulus_GPa": 37.8, "young_modulus_GPa": 92.3, "poisson_ratio": 0.22, "elastically_stable": true, "elastic_constants_GPa": {"C11": 118, "C12": 23.5, "C44": 32.5}, "density_g_per_cm3": 3.11, "hydrostatic_bulk_modulus_GPa": 55.1, "bulk_modulus_bounds_GPa": [55.1, 55.1], "shear_modulus_bounds_GPa": [37.2, 38.5], "universal_anisotropy_index": 0.18, "bulk_over_shear_modulus": 1.46, "young_moduli_along_x_y_z_GPa": [111, 111, 111], "linear_compressibilities_along_x_y_z_per_TPa": [6.05, 6.05, 6.05], "longitudinal_sound_speed_km_per_s": 5.83, "transverse_sound_speed_km_per_s": 3.49, "mean_sound_speed_km_per_s": 3.86, "debye_temperature_K": 398, "minimum_lattice_thermal_conductivity_W_per_m_K": 0.85}, "structure": {"cell": {"a": 11.3}, "sites": [["Ca", "24d", 0, 0.25, 0.25], ["Hf", "4a", 0, 0, 0], ["S", "8c", 0.25, 0.25, 0.25], ["S", "24e", 0.2283, 0, 0]], "relaxed_in": "r²SCAN", "starting_structure": "a calculated one, made by putting other elements into a structure from the Materials Project or the Crystallography Open Database and relaxing it with the learned potential PET-OMat"}, "ground_state": {"method": "r²SCAN", "program": "dft", "energy_above_hull_meV_per_atom": 0, "magnetic_order": "none"}, "run_times": {"this_property": ["r²SCAN relaxation in a fixed cell for the elastic constants, 2 runs (15 atoms, 4×4×4 k-mesh, 3 steps): 13 to 14 s each on 16 vCPUs (AMD EPYC).", "r²SCAN relaxation in a fixed cell for the elastic constants (15 atoms, 4×4×4 k-mesh, 1 step): 11 s on 4 vCPUs (AMD EPYC).", "Together these used 7.9 vCPU-minutes."]}}